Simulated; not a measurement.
{"formula": "Cs4InBr7", "space_group": "C2", "property": "Bader charges", "method": {"name": "r²SCAN+rVV10, with Bader's analysis of the density", "program": "our DFT code", "known_error": "In our tests on over 100 crystals, our DFT code's and VASP's mean charges of an element differed by 0.01 e in the median, and by about 0.3 e at most, in perchlorates, where our DFT code's match a calculation with all the electrons."}, "notes": ["Sites are numbered by element in the order of the structure's list, and are given only where an element's atoms differ by 0.05 e or more.", "A Bader charge is not an oxidation state: in a salt it's usually smaller, and in an alloy it also counts how the atoms share the space.", "Our own script averages the atoms' charges, and gives any maximum of the density on a bond between two like atoms of a non-metal or metalloid to those atoms.", "The remaining notes are on the crystal's structure and ground state.", "The gap of a halide in r²SCAN+rVV10 is typically 25 to 35% too narrow, by our tests."], "structure": {"cell": {"a": 15.154, "b": 7.209, "c": 10.54, "beta": 119.48}, "sites": [["Cs", "4c", 0.1314, 0.0105, 0.821], ["Cs", "4c", 0.1498, 0.5, 0.5138], ["In", "2a", 0, 0.4889, 0], ["Br", "2a", 0, 0.8389, 0], ["Br", "4c", 0.0947, 0.5047, 0.828], ["Br", "4c", 0.1203, 0.9985, 0.4773], ["Br", "4c", 0.1456, 0.2925, 0.1831]], "relaxed_in": "r²SCAN+rVV10", "starting_structure": "a calculated one from the Alexandria database"}, "values": {"mean_charges_e": {"Cs": 0.84, "In": 1.48, "Br": -0.69}, "charges_of_unlike_sites_e": {"Br1": -0.57, "Br2": -0.73, "Br3": -0.82, "Br4": -0.59}, "mean_basin_volumes_Å3": {"Cs": 40.1, "In": 17.5, "Br": 42.8}}, "ground_state": {"method": "r²SCAN+rVV10", "program": "our DFT code", "energy_above_hull_meV_per_atom": 84, "magnetic_order": "none"}, "notes_on_the_results": {"notes": ["The basins leave out 5% of the cell, where the density is under 0.001 electrons per bohr³."]}, "run_times": {"this_property": ["Our DFT code, r²SCAN+rVV10 single point with Bader charges (12 atoms, 100 k-points): 39 s on 16 vCPUs (Intel Xeon)."]}}